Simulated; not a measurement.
{"formula": "IrZn4", "space_group": "I4/m", "property": "Mössbauer parameters", "of": {"nucleus": "193Ir"}, "method": {"name": "r²SCAN", "program": "dft", "known_error": "These runs use's own PAW data, which differ from the ground state's."}, "notes": ["Spin–orbit coupling is left out, which can move the gradients at and beside Ir. In our tests it moved some heavy elements' by next to nothing, and Bi's in Bi₂Se₃ by over half."], "caution": "The crystal's structure or ground state is in some doubt; see the notes after the results.", "structure": {"cell": {"a": 6.052, "c": 3.755}, "sites": [["Ir", "2a", 0, 0, 0], ["Zn", "8h", 0.2057, 0.3952, 0]], "relaxed_in": "r²SCAN", "starting_structure": "a calculated one from the Alexandria database"}, "values": {"sites": {"Ir": {"isomer_shift_mm_per_s": -0.63, "quadrupole_splitting_mm_per_s": 1.75, "Vzz_1e21_V_per_m2": 11.4, "asymmetry": 0, "Vzz_axis": "along c"}}}, "ground_state": {"method": "r²SCAN", "program": "dft", "energy_above_hull_meV_per_atom": 38, "magnetic_order": "none"}, "notes_on_the_results": {"notes": ["The parameters are for atoms at rest. Velocities are for the γ ray of 73 keV. The splitting has the sign of eQVzz, for the ground level's tabulated quadrupole moment Q of +751 mb (Stone, IAEA, INDC(NDS)-0833, 2021).", "By Löwdin's projections in the DFT code, Ir's d orbitals hold 8.65 electrons, and dxy + dx²−y² − (dxz + dyz)/2 − dz² is −0.01, with z along the axis of Vzz. These counts move charge from anions to cations, so they compare only between sites with like neighbours, and to about 0.03 electron. A positive imbalance makes Vzz more positive, but uneven p orbitals, which aren't counted, often outweigh it.", "The isomer shift is against Ir metal, from the density at the nucleus by a straight line that is fitted to the measured shifts of 7 sites. So few sites make the known error itself unsure, and five of them are complex ions, which we calculated in salts of our own choice.", "The remaining notes are on the crystal's structure and ground state.", "Another structure of this formula, one built by analogy with a form of LiZn₄, in space group C2/c, lies 38 meV per atom below the crystal."]}, "run_times": {"this_property": ["r²SCAN single point with electric field gradients (5 atoms, 6,000 k-points): 42 s on 4 vCPUs (Intel Xeon).", "r²SCAN single point with electric field gradients on a coarser k-mesh as a check (5 atoms, 2,916 k-points): 16 s on 4 vCPUs (Intel Xeon).", "r²SCAN single point (5 atoms, 1,296 k-points): 15 s on 4 vCPUs (AMD EPYC).", "Together these used 4.9 vCPU-minutes."]}}